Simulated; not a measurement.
{"formula": "Ca3SnTe4", "space_group": "P4/mmm", "property": "point defect", "of": {"defect": "Te vacancy", "site": ["Te", "1d", 0.5, 0.5, 0.5]}, "method": {"name": "r²SCAN+rVV10 supercell at one k-point, searched from several starting structures in PBEsol, corrected for its size, and set against HSE06's band edges", "program": "VASP 6.6.1, with our DFT code for the band edges and the permittivity, and pydefect 0.10.1 for the correction", "known_error": "Seven anion vacancies' levels were 0.6 eV from measured ones on average; formation energies were 0.5 eV off for Schottky and Frenkel pairs, nearly all in halides, and a like calculation of neutral oxygen vacancies was 0.8 eV off."}, "notes": ["The remaining notes are on the crystal's structure and ground state.", "Without spin–orbit coupling, a narrow gap in r²SCAN+rVV10 of a compound of Sb, Te, Hg or Tl can be too wide as well as too narrow.", "With spin–orbit coupling a gap in r²SCAN+rVV10 is usually too narrow, so it needn't be nearer the real one than the gap without."], "caution": "Some of these results are doubtful; see the notes after them.", "structure": {"cell": {"a": 4.486, "c": 12.738}, "sites": [["Ca", "1a", 0, 0, 0], ["Ca", "2h", 0.5, 0.5, 0.2498], ["Sn", "1b", 0, 0, 0.5], ["Te", "1c", 0.5, 0.5, 0], ["Te", "1d", 0.5, 0.5, 0.5], ["Te", "2g", 0, 0, 0.2499]], "relaxed_in": "r²SCAN+rVV10", "starting_structure": "a calculated one, made by putting other elements into a structure from the Materials Project or the Crystallography Open Database and relaxing it with the learned potential PET-OMat"}, "values": {"host_band_gap_eV": 0.97, "stable_charges": null, "transition_levels": [{"charges": "+2/+1", "above_valence_band_eV": null, "below_conduction_band_eV": null}, {"charges": "+1/0", "above_valence_band_eV": null, "below_conduction_band_eV": null}, {"charges": "0/-1", "above_valence_band_eV": 0.79, "below_conduction_band_eV": 0.18}, {"charges": "-1/-2", "above_valence_band_eV": 0.9, "below_conduction_band_eV": 0.07}], "formation_energy_with_fermi_level_at_valence_band_top_eV": {"+2": 1.93, "+1": null, "0": 2.52, "-1": 3.3, "-2": 4.2}, "formation_energy_with_fermi_level_in_mid_gap_eV": null, "growth_for_these_energies": {"favours_the_defect": "most", "chemical_potentials_from_elements_at_0_K_eV": {"Te": -0.57}, "in_equilibrium_with": ["the phases into which the crystal would decompose, in its place", "elemental Sn", "solid SnTe from the Materials Project"]}, "opposite_growth": {"chemical_potentials_from_elements_at_0_K_eV": {"Te": -0.07}, "in_equilibrium_with": ["the phases into which the crystal would decompose, in its place", "solid SnTe from the Materials Project", "solid Sn₄Te₅ (structure by analogy)"], "adds_to_formation_energy_eV": 0.5}, "unpaired_electrons": {"+2": 0, "+1": 1, "0": 0, "-1": 1, "-2": 0}, "capture_of_a_carrier": {"charge_before": -1, "captures": "hole", "zero_phonon_line_eV": 0.78, "relaxation_energy_eV": 0.37, "mean_phonon_energy_meV": 11, "huang_rhys_factor": 34.6, "classical_barrier_to_nonradiative_capture_eV": 0.11, "emission_peak_if_radiative_eV": 0.41, "emission_width_at_300_K_eV": 0.33}}, "ground_state": {"method": "r²SCAN+rVV10", "program": "our DFT code", "energy_above_hull_meV_per_atom": 12, "magnetic_order": "none"}, "notes_on_the_results": {"notes": ["Charges from +2 to −2 were calculated, in a supercell of 48 atoms whose images lie 10.0 Å apart. There, at one mean-value k-point, away from Γ, VASP relaxed 15 defect structures with PBEsol, and then, with r²SCAN+rVV10, the best at each charge that the defect held. A relaxation stops, often at its first step in the second functional, once it is predicted to gain under 4 meV more in the first or 8 meV in the second, and that gain is counted. One that runs out of steps may have up to 50 meV left. The size correction (after Kumagai and Oba) uses a static permittivity taken as 20 to over 200 by axis. In our DFT code's perturbation theory with r²SCAN a polar vibration is too near zero in frequency to fix the permittivity, and that vibration is taken as real and very soft. Of three sites it is on the one that is lowest at a charge of +2, by 0.08 and 0.34 eV in PBEsol. Its other charges were started only there, and on another site its levels may differ.", "Aligned by the mean electrostatic potential, HSE06's valence-band top lies 0.15 eV below r²SCAN+rVV10's, and its conduction-band bottom 0.03 eV above r²SCAN+rVV10's, whose gap is 0.79 eV with the supercell's settings. These values leave out spin–orbit coupling, which narrows the ground state's gap by 0.14 eV. Unless it is said below, a deep level stays put while those edges move, so its depth changes by that edge's shift.", "The charges' crossing (+2/0) lies 0.29 eV above the valence-band top.", "At a charge of +2, its 4 nearest Sn (at first 3.17 Å away) move about 0.15 Å outwards, and its 2 nearest Ca (at first 3.19 Å away) move about 0.15 Å outwards. At a charge of 0, its 4 nearest Sn (at first 3.17 Å away) move by up to 0.5 Å inwards, and its 2 nearest Ca (at first 3.19 Å away) move about 0.05 Å outwards. At a charge of −1, with one unpaired electron and 60% of the atoms' spin on two Sn, its 4 nearest Sn (at first 3.17 Å away) move by up to 0.5 Å inwards, and its 2 nearest Ca (at first 3.19 Å away) move about 0.05 Å inwards. At a charge of −2, its 4 nearest Sn (at first 3.17 Å away) move about 0.4 Å inwards, and its 2 nearest Ca (at first 3.19 Å away) move by 0.1 to 0.6 Å inwards. At a charge of +1 the defect has the localised electron. 29% of its orbital is on one Sn, with 28% on another Sn and 7% on one Te, up to 6.3 Å away. The first Sn's 5 bonds to Te, of 3.00 to 3.27 Å, change by between −0.01 and +0.17 Å.", "These energies put the crystal 12 meV per atom above its competing phases of other formulas, which is within the functional's error, so it is taken as level with them, which narrows the chemical potentials' range or fixes them.", "At a charge of −1 the defect can capture a hole from the valence-band top, which frees 0.78 eV. The atoms then move, by 5.7 amu^½ Å in mass-weighted distance, and give 0.37 eV to phonons, so the emission peaks at 0.41 eV. Of that relaxation, 0.15 eV is the correction for the cell's size, mostly for the ions' polarisation beyond it. The motion and its forces are only those within the cell. By the forces that set off that motion, the phonons' mean energy is 11 meV, and so the Huang–Rhys factor is 35. That makes the band 0.15 eV wide at half its height in the cold, and 0.33 eV at 300 K. The two states' parabolas cross 0.11 eV up, which is the classical barrier to capture without light. Any error in HSE06's gap passes into these energies. Stiff modes rule the phonons' mean energy, so the Huang–Rhys factor is a lower bound. In our tests in GaN, this method's emission peaks were 0.15 to 0.9 eV too low.", "That near the conduction-band bottom, and at so high a charge, (−1/−2) may not lie in the gap at all, given the error of the correction for the cell's size.", "At a charge of +1 the electron is loosely trapped. In our tests such ones came out up to 1.1 eV deeper than in HSE06, so that charge's energy and levels aren't settled. That charge may be the lowest in mid-gap, so the energy there isn't settled.", "These numbers aren't settled, and are only for information. The charges that came out stable are +2, +1, 0, −1 and −2. With the Fermi level at the valence-band top, the formation energy came out at 2.05 eV at a charge of +1. A localised carrier's energy is from an orbital of the distorted cell without it, and moves with its band edge from r²SCAN to HSE06. Counted from the valence-band top, the runs put the level (+2/+1) at 0.12 eV and the level (+1/0) at 0.47 eV. In mid-gap the formation energy came out at 2.52 eV.", "The charge −1 is stable by only 0.06 eV, which is within this method's error, so it may not be stable at all."]}, "run_times": {"this_property": ["Our DFT code, r²SCAN single point, 2 runs (8 atoms): 7 s (32 k-points) and 12 s (144 k-points) on 4 vCPUs (AMD EPYC).", "Our DFT code, r²SCAN single point with band energies, 2 runs (8 atoms, 100 k-points): 11 s (bands at 4 k-points) and 20 s (bands at 69 k-points) on 4 vCPUs (AMD EPYC).", "Our DFT code, HSE06 single point with band energies (8 atoms, 72 k-points, bands at 2 k-points): 60 s on 16 vCPUs (Intel Xeon).", "Our DFT code, r²SCAN single point with band energies (8 atoms, 147 k-points, bands at 4 k-points): 13 s on 4 vCPUs (Intel Xeon).", "Our DFT code, r²SCAN DFPT Γ-point phonons, permittivity and Born charges with their ground state (8 atoms, 100 k-points, 972-point k-mesh for the density and further k-points of its own for the field's response): 2.0 min on 16 vCPUs (Intel Xeon).", "Our DFT code, r²SCAN DFPT Γ-point phonons with their ground state (8 atoms, 384 k-points): 84 s on 16 vCPUs (Intel Xeon).", "pydefect, finite-size charge corrections, 26 runs: 2 to 8 s each on 4 vCPUs, summing to 93 s.", "Its runs, timed or not, include those on the perfect crystal, and any on an element, but not those behind its hull of competing phases."]}}